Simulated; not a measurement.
{"formula": "Fe3Al2Si4", "space_group": "Cmcm", "property": "core-level shift in X-ray photoemission", "of": {"line": "Fe 2p", "reference": "LaFePO, in space group 129"}, "method": {"name": "r²SCAN without spin–orbit coupling, with a core electron lifted to the Fermi level on one atom in a supercell of 54 atoms, and the valence electrons relaxed (ΔSCF). Our own script subtracts the reference crystal's result", "program": "VASP 6.6.1", "known_error": "In our tests on 43 lines of metals it missed the measured shifts by 0.3 eV on average, and Pd's and Pt's in intermetallics were about 0.6 too high."}, "notes": ["The sites of Fe are numbered as the structure lists them, and a value without a site is the mean over its atoms.", "A positive shift is a higher binding energy than the reference's. The initial-state part is from the level's depth in the ground state, and the screening part is positive where the hole is screened less well than in the reference. Satellites, vibrations and surfaces are left out.", "The level's depth is from the crystal's own cell, and the screening part from two runs of the supercell with the same settings, with the hole and without. There the hole's atom is a species of its own, and the others may have softer PAW files.", "The reference was calculated at its structure as relaxed in r²SCAN.", "The remaining notes are on the crystal's structure and ground state.", "r²SCAN puts the magnetic metals Cr, Fe and Co too low in energy beside many of their compounds, so one that has been made can seem unstable, most of all where that element is among its competing phases."], "structure": {"cell": {"a": 3.626, "b": 12.121, "c": 9.977}, "sites": [["Fe", "4c", 0, 0.1471, 0.25], ["Fe", "8f", 0, 0.35, 0.1258], ["Al", "8f", 0, 0.4425, 0.6097], ["Si", "4c", 0, 0.7585, 0.25], ["Si", "4c", 0, 0.9539, 0.25], ["Si", "8f", 0, 0.1809, 0.0134]], "relaxed_in": "r²SCAN", "starting_structure": "a measured one from the Crystallography Open Database"}, "values": {"binding_energy_from_the_fermi_level_eV": 707.35, "binding_energy_shift_eV": 0.55, "initial_state_part_eV": 0.35, "screening_part_eV": 0.2, "binding_energy_from_the_fermi_level_by_site_eV": {"Fe1": 707.32, "Fe2": 707.37}, "binding_energy_shift_by_site_eV": {"Fe1": 0.52, "Fe2": 0.57}, "initial_state_part_by_site_eV": {"Fe1": 0.32, "Fe2": 0.37}, "screening_part_by_site_eV": {"Fe1": 0.2, "Fe2": 0.2}, "counted_from": "the Fermi level", "reference_counted_from": "the Fermi level"}, "ground_state": {"method": "r²SCAN", "program": "our DFT code", "energy_above_hull_meV_per_atom": 26, "magnetic_order": "none"}, "run_times": {"this_property": ["VASP, r²SCAN ground state with its core levels, 2 runs: 7.0 min (18 atoms, 432 k-points) and 13 min (8 atoms, 648 k-points) on 16 vCPUs (AMD EPYC).", "VASP, r²SCAN ΔSCF core-level binding energy from a ground state and a core-hole run, 3 runs: from 11 min (54 atoms, 36 k-points) to 51 min (64 atoms, 3×3×3 k-mesh) on 16 vCPUs, summing to 77 min.", "Together these used 26 vCPU-hours.", "Its runs, timed or not, include those on its reference."]}}